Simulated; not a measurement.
{"step": "Mo(PF3)5* → Mo(PF3)4* + PF3*", "face": "β-Mo₂N(001)", "about": "Part of a network of reactions for the thermal atomic layer deposition of Mo2N on itself. The slab was cut from the crystal at rev-vdW-DF2's lattice (a = 4.244, c = 7.987 Å), and is 10.3 Å thick, with its lowest 67% of atoms held and Mo and N outermost. In rev-vdW-DF2 it had the lowest surface energy of 12 endings with the film's own formula, of 8 low-index faces that aren't polar, each in its smallest cell. In rev-vdW-DF2's tests of this slab with Cl, CO and an adatom, a finer k-mesh than the energies' moved an energy of adsorption by up to 0.03 eV (1.3%), a wider cell (where the site was the same) by 0.01 eV (0.4%), and more held layers by 0.01 eV (0.6%), where the percentages are of those energies' mean size. In rev-vdW-DF2 3.5% of the bulk crystal's phonon modes are imaginary, down to 125i cm⁻¹, so it may distort, though this slab didn't. By that functional's static energies this ending would take up more N wherever the film is stable, so a lone fragment here binds to a face that would probably be partly covered. Vibrations are taken on a rigid slab, so by the reduced mass the stretch of a bond to one of its N, other than H's, can be a quarter or more too low. The film is taken to be this form of the crystal, though it may grow in another, or be amorphous.", "method": "Plane-wave PAW DFT in our DFT code. rev-vdW-DF2 made the structures and vibrations, from starts that learned potentials proposed, and r²SCAN+rVV10, optB88-vdW and RPBE are single points on those structures. optB88-vdW is close kin to rev-vdW-DF2, so their agreement shows little, and RPBE has no dispersion, so it binds large fragments too weakly. A star marks what is adsorbed. Each fragment is alone in its cell on a clean face, where a film that grows is crowded and rough. Energies are electronic, with no zero-point energy unless they say so. The slab is Mo108N54, with its lowest 108 atoms held, in a cell of 1.62 nm² by 30 Å, with a dipole correction. Its k-mesh is 2×2 shifted for structures and 2×2 shifted for energies, which are extrapolated from a Gaussian smearing of 0.2 eV. Each energy had a search for lower electronic states. rev-vdW-DF2's also tested for a magnet, and the other methods have spin only where it found one. Wavenumbers are with the slab held still, so by the reduced mass the stretch of a bond to one of its atoms is too low, by up to about half where that atom is much the lighter. Reactants and products are each at their lowest found, and apart, from runs that aren't among those timed here. Atoms count as bonded within 1.22 times the sum of their covalent radii plus 0.1 Å, and hollows of different stacking aren't told apart.", "search": "The learned potential PET-MAD began 36 scans and 80 guesses with the bonds half made, and refined the lowest. Another learned potential climbed from 32 copies of the lowest tops. DFT tried 2 of the lowest paths, and a lower one may exist. Moves between sites and conformers are taken to be faster than the step. One calculator jumped between all these structures, which is the likely cause of any warning on its trajectory's energy.", "known_errors": ["Against 15 barriers of small molecules on Ru, Rh, Ir and NiAl, derived from measurements (three are those of functionals that match molecular beams, one of them RPBE), the mean absolute error was 0.41 eV (46% of the mean size) in rev-vdW-DF2, 0.50 (55%) in r²SCAN+rVV10, 0.35 (39%) in optB88-vdW and 0.16 (18%) in RPBE. On average rev-vdW-DF2 put the 7 from the gas 0.56 eV (77%) too low, the 5 splittings on the surface 0.29 eV (31%) too low and the 3 recombinations 0.28 eV (22%) too high. In rev-vdW-DF2, 29 differences between them of over 0.2 eV (0.87 on average) were 58% off, and 86% had the right sign. So rev-vdW-DF2 missed our pass mark (0.2 eV and 25%, with differences under 50% off and 85% right in sign). RPBE met it. Trends between faces are barely tested. No measured case had a halogen, a precursor or a large ligand, or was on Mo or a silicide.", "In all 26 whole reactions that were checked against tabulated enthalpies (of metal halides, carbonyls and RuO₄), all four methods put the way from the gaseous precursor to the film too far uphill, by a mean 1.6 to 1.9 eV a molecule (47% to 57% of the mean size). Their spread doesn't show this error, and how it's shared among the steps is unknown.", "A random 162 steps were searched again on PET-MAD alone, about three times as hard and from another seed. In rev-vdW-DF2 its top was over 0.1 eV lower (about 14% of a typical barrier) in 24, and that much higher in 11. Only 10 of the lower ones were converged saddles that lead to the products, and those were at most 0.5 eV lower.", "As a test of the program alone, VASP made r²SCAN+rVV10 single points on the same structures for 1099 steps of smaller fragments without spin. Its barriers differed from our DFT code's by a mean 0.004 eV (0.6% of their mean size), and by at most 0.03."], "outcome": "On the lowest proposed path DFT couldn't converge this step's saddle, so the barrier is only an estimate, which may be too high or too low. The top is no stationary point: DFT relaxed it with its reacting coordinates held where PET-MAD's path was highest, and with springs on any other bond within the adsorbate that was about to part. Its distances from the slab were held too, as a first relaxation slid away from that point or was otherwise unsound. ", "reaction_energy_eV": {"rev-vdW-DF2": -1.33, "r²SCAN+rVV10": -1.3, "optB88-vdW": -1.18, "RPBE": -1.31, "range": "0.15 eV, 12% of their mean size (0.15 eV without RPBE)", "signs": "agree"}, "in_rev-vdW-DF2": {"apart": {"Mo(PF3)5*": "Mo to 2 Mo; F to 1 Mo (×4)", "Mo(PF3)4*": "Mo to 4 Mo; P to 1 Mo (×4)", "PF3*": "F to 1 Mo; P to 2 Mo"}, "at_the_top": {"bonds_to_the_slab_Å": {"Mo1–Mo(s)": [3.15, 3.39], "F2–Mo(s)": [2.3], "F4–Mo(s)": [2.49], "F6–Mo(s)": [2.48], "P7–Mo(s)": [3.07], "F10–Mo(s)": [2.34], "F12–Mo(s)": [2.31]}, "own_bonds_Å": {"Mo1–P3": 2.3, "F2–P3": 1.66, "P3–F4": 1.63, "P3–F5": 1.57, "Mo1–P7": 2.37, "F6–P7": 1.65, "P7–F8": 1.63, "P7–F9": 1.61, "Mo1–P11": 2.3, "F10–P11": 1.66, "P11–F12": 1.65, "P11–F13": 1.58, "Mo1–P15": 2.36, "F14–P15": 1.61, "P15–F16": 1.58, "P15–F17": 1.59, "Mo1–P19": 2.28, "F18–P19": 1.58, "P19–F20": 1.58, "P19–F21": 1.58}, "bader_charge_e": -1.16, "bader_charges_e": {"Mo1": 0.49, "F2": -0.8, "P3": 2.05, "F4": -0.81, "F5": -0.78, "F6": -0.81, "P7": 1.92, "F8": -0.82, "F9": -0.79, "F10": -0.81, "P11": 2.0, "F12": -0.81, "F13": -0.78, "F14": -0.83, "P15": 2.12, "F16": -0.8, "F17": -0.79, "F18": -0.79, "P19": 2.27, "F20": -0.79, "F21": -0.79}, "work_function_eV": {"clean": 4.16, "with_it": 4.68}, "d_band_centre_of_the_bonded_atoms_when_clean_eV": -0.3, "largest_move_of_a_slab_atom_Å": 0.17, "wavenumbers_cm-1": "16 30 36 38 43 54 56 70 73 88 93 101 111 121 133 142 156 167 176 184 192 198 202 206 215 216 222 225 227 236 305 312 318 321 329 335 359 372 379 385 392 402 411 479 482 488 491 505 586 606 620 640 657 695 722 732 768 797 812 817 822 847 873", "structure_Å": "Mo1 0.00 0.00 2.72; F2 -3.26 -0.91 2.02; P3 -1.84 -1.38 2.74; F4 -1.86 -2.85 2.04; F5 -2.58 -1.86 4.04; F6 2.78 -2.36 2.08; P7 1.26 -2.00 2.60; F8 0.62 -3.42 2.13; F9 1.61 -2.60 4.05; F10 1.28 3.12 2.04; P11 1.63 1.62 2.66; F12 3.10 1.47 1.92; F13 2.28 2.25 3.96; F14 -2.91 1.94 2.30; P15 -1.57 1.70 3.16; F16 -1.17 3.21 3.36; F17 -2.38 1.53 4.52; F18 0.04 1.22 5.84; P19 0.33 -0.07 4.97; F20 -0.46 -1.10 5.86; F21 1.77 -0.34 5.56; Mo(s) -1.16 1.24 -0.22; Mo(s) 0.87 -0.79 -0.20; Mo(s) -3.45 -0.81 -0.27; Mo(s) -1.27 -2.97 -0.37; Mo(s) 3.01 -2.91 -0.33; Mo(s) 0.89 3.44 -0.24; Mo(s) 3.03 1.33 -0.38"}}, "notes": ["Whatever has over nine atoms other than H is in a wider cell than the rest. Each energy is taken against its own cell's clean slab."], "run_times": ["a search for a fragment's poses with the learned potential PET-MAD (183 atoms): 3,510 s on 16 vCPUs (AMD EPYC).", "a search for a step's saddles with the learned potential PET-MAD (183 atoms): 6,042 s on 16 vCPUs (AMD EPYC).", "rev-vdW-DF2 search for a saddle and its ends in our DFT code, with the learned potential PET-MAD choosing the steps (183 atoms): 4,861 s on 16 vCPUs (AMD EPYC).", "rev-vdW-DF2 relaxation of a slab in our DFT code (162 atoms): 446 s on 16 vCPUs (Intel Xeon).", "rev-vdW-DF2 single point on a slab in our DFT code, with a search for lower electronic states, 3 runs (162 to 183 atoms): 199 to 1,183 s each on 16 vCPUs (AMD EPYC, Intel Xeon).", "r²SCAN+rVV10 single point on a slab in our DFT code, with a search for lower electronic states, 2 runs (162 to 183 atoms): 519 to 1,152 s each on 16 vCPUs (Intel Xeon).", "optB88-vdW single point on a slab in our DFT code, with a search for lower electronic states, 2 runs (162 to 183 atoms): 114 to 121 s each on 16 vCPUs (AMD EPYC).", "RPBE single point on a slab in our DFT code, with a search for lower electronic states, 2 runs (162 to 183 atoms): 101 to 114 s each on 16 vCPUs (AMD EPYC, Intel Xeon).", "searches for saddles and their ends with a learned potential, and not DFT (183 atoms): 27 s on one shared H100.", "rev-vdW-DF2 relaxation of a held top in our DFT code, with the learned potential PET-MAD choosing the steps (183 atoms): 406 s on 16 vCPUs (AMD EPYC).", "rev-vdW-DF2 force constants of an adsorbate by finite differences in our DFT code, 4 runs (183 atoms): 1,507 to 4,961 s each on 16 vCPUs (AMD EPYC, Intel Xeon)."]}